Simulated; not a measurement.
{"material": "amorphous SiO₂/largely crystalline HfO₂ with an oxide layer of Mg, at 3.6×10¹⁴ cations/cm²", "family": "thinner and thicker dipole layers between amorphous silica and largely crystalline hafnia", "design": {"dopant": "Mg", "codopant": null, "share": 50, "cations": 4}, "added_cations_1e14_per_cm2": {"Mg": 3.63}, "method": "Learned potentials made this structure. NEP89 quenched the two films, and PET-MAD relaxed them, and then, with every mass set to 25 u, melted the middle of the stack at 5000 K, held it at 3200 K for 4.5 ps, cooled it to 1400 K in 9 ps and then to 100 K, and relaxed it. r²SCAN at 500 eV (PAW, Γ point, dipole correction) then relaxed it for up to 12 steps, towards 0.12 eV/Å. Atoms tagged 0 stayed where the potentials put them, and those tagged 2 moved as one body. The undoped stacks' and crystalline oxides' values were calculated beforehand in the DFT code, with the same PAW files. A threshold shift is the vacuum step of a blank, which is the same stack with a layer of HfO₂, less this stack's. The blank's layer has as many cations as this one. What HSE06 adds to the blank is taken from a blank with eight. No cell was tested for whether bonds still join the silica to the hafnia.", "check_against_measurements": "At this dose the method failed its check. With La, Al and Y, mean shifts from the blank were 0.165 V off, where predicting no shift gives 0.166, though the three came out in the measured order. From the stack with no layer, which wasn't the check's zero, they were 0.05 V off. The measured values were interpolated or scaled from other doses, and the other elements and quantities are unchecked at this one. Measured with Mg alone, in other stacks: −0.2 V (Ritzenthaler et al., ICICDT 2015) and −0.5 V (Sato et al., VLSI Symposium 2008), both at unknown doses.", "limits": "There is no silicon channel, gate metal or fixed charge, and the layer was put at the interface by hand. The potentials have no explicit long-range electrostatics. PET-MAD's energies favour large dipoles more than r²SCAN's do, so it probably exaggerates differences between layers. The slab's free faces can set its gap. The melt's height is fixed by an assumed volume for each oxide, which the added thickness mostly repeats.", "note": "This is one small glass. Its step scatters from glass to glass by 0.6 to 1.2 V, depending on the layer, so only the mean of many is a prediction. A state's shares are as the DFT code divides it among the atoms, and another division would give other shares.", "zero_of_the_shifts": "The blank only adds HfO₂ to HfO₂, which should shift nothing, yet its vacuum step lies 0.21 ± 0.05 V from that of the stack with no layer, for an unknown cause. So the zero of these shifts is unsure by about that much, and those from the blank were mostly more negative than the measured ones.", "threshold_shift_of_all_cells_V": {"mean": -0.235, "standard_error": 0.078, "cells": 127, "mean_from_the_stack_with_no_layer": -0.021}, "r2SCAN": {"vacuum_step_hafnia_less_silica_eV": -1.759, "slab_gap_eV": 3.846, "highest_filled_state_shares": {"O": 0.94, "Si": 0.03, "Hf": 0.01, "Mg": 0.02}, "lowest_empty_state_shares": {"O": 0.39, "Si": 0.0, "Hf": 0.61, "Mg": 0.0}, "threshold_shift_V": 0.144, "largest_force_left_eV_per_angstrom": 0.079, "dopants": {"Mg": {"effective_coordination_number": 4.45, "oxygen_bond_angstrom": 2.041, "share_of_its_oxygens_on_Si": 0.41, "share_of_its_oxygens_on_Hf": 0.88}}, "Si_O_Si_bridges": 39, "oxygens_on_one_Si": 18, "O_O_bonds": 0}, "structure_from_the_learned_potentials": {"cell_angstrom": [10.5, 10.5, 27.0], "elements": "O O Si O O O O Si O O O Si O O O Si O Si Si O O O O O O O Si O Si Si O O O Si O O Si O Si O Si O O O O Si O O Si O Si O O O O Si O O Si O O Si Si O O Si Si O Si Si O O O O Hf O O O O O O O O O Hf Hf O Hf Hf O O Hf O Hf O O O Hf O Hf Hf O O O O O O Hf Hf O O O Hf Hf O O Hf O Hf O O Hf O O O Hf O O O O Hf Hf O Hf O O O Hf O O O O Hf Hf Mg O O Mg Mg Mg O O", "tags": "10001001100001100100101100100110101011111001100111110011100001001111001122121112221222121112211211212121222122111212121122221221111222112111212111111111", "positions_angstrom": [[6.448, 9.058, 9.783], [10.329, 9.98, 5.338], [3.38, 1.358, 6.041], [6.757, 5.049, 8.235], [0.863, 9.644, 9.827], [6.169, 8.656, 5.537], [4.841, 9.188, 7.72], [1.671, 9.273, 13.806], [10.263, 6.697, 14.765], [3.032, 5.545, 5.112], [8.821, 7.913, 5.414], [7.364, 7.682, 6.081], [7.902, 3.769, 6.266], [8.367, 7.302, 10.101], [3.043, 1.828, 10.246], [0.332, 0.782, 6.156], [10.494, 8.426, 7.446], [4.142, 2.051, 9.077], [10.331, 9.633, 8.535], [9.469, 2.91, 8.262], [9.418, 4.167, 10.867], [4.723, 3.605, 8.862], [4.925, 6.267, 9.724], [5.189, 0.803, 9.394], [10.488, 4.592, 6.558], [1.016, 7.548, 5.147], [10.217, 3.446, 9.641], [3.54, 8.05, 5.775], [9.413, 3.357, 6.701], [4.408, 7.396, 10.784], [3.065, 6.893, 11.561], [0.295, 0.471, 7.76], [0.273, 2.095, 10.319], [10.304, 8.426, 5.816], [2.609, 8.061, 14.396], [1.853, 0.997, 5.72], [2.02, 1.455, 14.455], [5.315, 7.651, 12.113], [5.045, 1.584, 13.773], [5.178, 5.02, 13.134], [0.676, 5.413, 14.429], [9.912, 2.078, 5.834], [6.963, 6.157, 5.777], [6.303, 4.325, 10.808], [0.829, 4.535, 9.037], [3.625, 4.202, 5.879], [1.872, 6.428, 7.278], [1.228, 2.078, 15.743], [7.785, 8.428, 9.14], [3.972, 8.829, 10.084], [5.67, 4.822, 9.428], [1.41, 1.554, 12.983], [3.558, 1.579, 7.648], [3.666, 2.724, 5.189], [5.324, 2.504, 12.459], [5.088, 9.698, 9.219], [1.988, 9.6, 12.261], [4.324, 0.111, 5.574], [2.386, 6.914, 5.794], [5.187, 4.408, 6.246], [7.48, 7.823, 7.68], [8.894, 7.427, 11.674], [4.714, 9.126, 6.118], [2.556, 3.998, 7.102], [8.378, 6.063, 12.399], [8.98, 4.569, 12.407], [6.116, 3.928, 12.377], [2.216, 5.519, 13.911], [6.7, 4.818, 6.623], [1.29, 4.928, 7.514], [8.024, 8.632, 12.346], [8.802, 9.684, 9.004], [6.466, 5.68, 21.823], [1.215, 8.434, 20.062], [9.787, 8.369, 15.756], [1.207, 5.707, 19.871], [0.942, 7.694, 16.904], [10.133, 1.982, 18.132], [6.9, 9.696, 18.142], [4.719, 8.436, 20.051], [4.718, 0.461, 19.866], [6.466, 0.43, 21.818], [10.463, 7.476, 11.699], [2.963, 5.682, 21.817], [9.968, 9.554, 20.36], [8.214, 1.717, 21.456], [2.811, 4.526, 18.183], [8.214, 6.966, 21.453], [1.258, 0.867, 17.729], [7.683, 9.055, 15.103], [10.232, 4.428, 13.479], [4.715, 1.719, 21.449], [4.714, 3.185, 20.06], [2.957, 8.611, 16.465], [6.507, 4.409, 18.272], [9.965, 8.119, 21.888], [5.342, 7.622, 14.714], [8.402, 0.826, 17.731], [6.463, 8.121, 21.875], [4.695, 5.406, 17.744], [4.715, 6.971, 21.444], [6.472, 1.722, 17.773], [6.463, 2.871, 21.884], [8.184, 4.533, 16.214], [1.211, 3.182, 20.06], [9.962, 5.677, 21.823], [8.221, 8.431, 20.062], [3.929, 6.527, 13.49], [9.96, 4.301, 20.353], [9.962, 2.869, 21.88], [6.142, 6.767, 17.51], [8.473, 7.54, 17.065], [8.077, 5.741, 17.742], [2.962, 4.302, 20.353], [9.991, 10.022, 17.244], [2.969, 8.121, 21.874], [6.469, 8.499, 16.614], [9.969, 0.429, 21.832], [1.55, 0.865, 11.073], [3.042, 1.713, 17.63], [2.963, 2.87, 21.88], [2.968, 9.554, 20.349], [8.221, 0.455, 19.875], [4.716, 5.706, 19.867], [2.502, 9.671, 18.108], [1.214, 1.718, 21.452], [2.97, 0.43, 21.817], [6.067, 1.988, 14.91], [7.663, 3.71, 12.898], [4.713, 9.548, 16.624], [6.708, 3.091, 16.369], [6.465, 4.302, 20.354], [8.212, 3.178, 20.06], [1.212, 6.968, 21.452], [9.994, 4.95, 18.184], [8.469, 1.982, 16.158], [8.213, 5.705, 19.871], [1.274, 5.859, 17.672], [4.782, 4.085, 16.295], [2.291, 10.38, 14.926], [1.211, 0.459, 19.871], [3.554, 2.049, 14.448], [6.472, 9.554, 20.349], [6.407, 8.866, 13.439], [2.994, 3.214, 16.392], [3.325, 6.803, 17.141], [0.134, 9.329, 14.222], [9.939, 3.299, 16.456], [4.756, 0.691, 17.863], [1.537, 8.124, 10.996], [5.278, 0.022, 13.388], [0.946, 4.712, 15.969]]}, "structure_after_r2SCAN": {"cell_angstrom": [10.5, 10.5, 27.0], "elements": "O O Si O O O O Si O O O Si O O O Si O Si Si O O O O O O O Si O Si Si O O O Si O O Si O Si O Si O O O O Si O O Si O Si O O O O Si O O Si O O Si Si O O Si Si O Si Si O O O O Hf O O O O O O O O O Hf Hf O Hf Hf O O Hf O Hf O O O Hf O Hf Hf O O O O O O Hf Hf O O O Hf Hf O O Hf O Hf O O Hf O O O Hf O O O O Hf Hf O Hf O O O Hf O O O O Hf Hf Mg O O Mg Mg Mg O O", "tags": "10001001100001100100101100100110101011111001100111110011100001001111001122121112221222121112211211212121222122111212121122221221111222112111212111111111", "positions_angstrom": [[6.47, 9.036, 9.785], [10.329, 9.98, 5.338], [3.38, 1.358, 6.041], [6.757, 5.049, 8.235], [0.896, 9.619, 9.782], [6.169, 8.656, 5.537], [4.841, 9.188, 7.72], [1.75, 9.159, 13.632], [10.4, 6.562, 14.522], [3.032, 5.545, 5.112], [8.821, 7.913, 5.414], [7.364, 7.682, 6.081], [7.902, 3.769, 6.266], [8.387, 7.2, 10.018], [3.086, 1.786, 10.226], [0.332, 0.782, 6.156], [10.494, 8.426, 7.446], [4.177, 2.044, 9.061], [10.331, 9.633, 8.535], [9.469, 2.91, 8.262], [9.381, 4.126, 10.782], [4.723, 3.605, 8.862], [4.906, 6.267, 9.581], [5.249, 0.812, 9.352], [10.488, 4.592, 6.558], [1.016, 7.548, 5.147], [10.245, 3.424, 9.608], [3.54, 8.05, 5.775], [9.413, 3.357, 6.701], [4.442, 7.379, 10.665], [3.113, 6.843, 11.434], [0.295, 0.471, 7.76], [0.311, 2.073, 10.268], [10.304, 8.426, 5.816], [2.697, 7.94, 14.187], [1.853, 0.997, 5.72], [2.102, 1.317, 14.282], [5.405, 7.521, 11.964], [5.122, 1.424, 13.526], [5.235, 4.892, 13.09], [0.791, 5.265, 14.199], [9.912, 2.078, 5.834], [6.963, 6.157, 5.777], [6.339, 4.374, 10.764], [0.848, 4.526, 9.032], [3.625, 4.202, 5.879], [1.872, 6.428, 7.278], [1.351, 1.965, 15.567], [7.804, 8.394, 9.139], [3.998, 8.842, 10.051], [5.666, 4.825, 9.392], [1.394, 1.442, 12.869], [3.558, 1.579, 7.648], [3.666, 2.724, 5.189], [5.41, 2.406, 12.264], [5.13, 9.707, 9.203], [2.1, 9.53, 12.116], [4.324, 0.111, 5.574], [2.386, 6.914, 5.794], [5.187, 4.408, 6.246], [7.48, 7.823, 7.68], [8.974, 7.326, 11.563], [4.714, 9.126, 6.118], [2.556, 3.998, 7.102], [8.451, 6.006, 12.37], [9.006, 4.492, 12.328], [6.167, 3.849, 12.285], [2.314, 5.375, 13.66], [6.7, 4.818, 6.623], [1.29, 4.928, 7.514], [8.132, 8.574, 12.188], [8.818, 9.658, 9.045], [6.64, 5.47, 21.518], [1.39, 8.224, 19.758], [9.934, 8.202, 15.554], [1.382, 5.496, 19.566], [1.098, 7.504, 16.659], [10.27, 1.778, 17.864], [7.045, 9.504, 17.879], [4.894, 8.226, 19.746], [4.893, 0.251, 19.561], [6.641, 0.22, 21.514], [10.543, 7.356, 11.543], [3.138, 5.472, 21.512], [10.143, 9.344, 20.055], [8.389, 1.507, 21.15], [2.984, 4.317, 17.885], [8.389, 6.756, 21.148], [1.414, 0.672, 17.47], [7.786, 8.958, 14.894], [10.308, 4.274, 13.314], [4.89, 1.509, 21.144], [4.889, 2.975, 19.755], [3.133, 8.428, 16.223], [6.684, 4.193, 17.959], [10.14, 7.909, 21.582], [5.445, 7.522, 14.536], [8.553, 0.627, 17.444], [6.638, 7.911, 21.57], [4.868, 5.198, 17.445], [4.89, 6.761, 21.139], [6.657, 1.549, 17.501], [6.638, 2.661, 21.579], [8.352, 4.339, 15.903], [1.386, 2.972, 19.755], [10.137, 5.467, 21.518], [8.396, 8.221, 19.757], [4.007, 6.421, 13.318], [10.136, 4.091, 20.048], [10.137, 2.659, 21.575], [6.307, 6.551, 17.239], [8.596, 7.334, 16.77], [8.242, 5.526, 17.44], [3.137, 4.092, 20.048], [10.158, 9.796, 17.052], [3.144, 7.91, 21.569], [6.596, 8.298, 16.36], [10.144, 0.218, 21.527], [1.574, 0.808, 10.967], [3.209, 1.504, 17.365], [3.138, 2.66, 21.575], [3.143, 9.343, 20.044], [8.396, 0.245, 19.57], [4.891, 5.496, 19.562], [2.651, 9.466, 17.847], [1.388, 1.507, 21.147], [3.145, 0.219, 21.512], [6.156, 1.718, 14.684], [7.698, 3.636, 12.836], [4.86, 9.388, 16.396], [6.883, 2.885, 16.066], [6.64, 4.092, 20.049], [8.387, 2.968, 19.755], [1.387, 6.758, 21.146], [10.159, 4.739, 17.895], [8.636, 1.772, 15.857], [8.388, 5.495, 19.566], [1.448, 5.672, 17.395], [4.954, 3.879, 16.002], [2.349, 10.248, 14.788], [1.386, 0.249, 19.566], [3.638, 1.882, 14.2], [6.647, 9.344, 20.044], [6.501, 8.776, 13.241], [3.164, 3.032, 16.163], [3.485, 6.59, 16.834], [0.21, 9.211, 14.014], [10.097, 3.104, 16.172], [4.942, 0.533, 17.578], [1.601, 8.064, 10.862], [5.298, -0.128, 13.081], [1.089, 4.566, 15.711]]}, "run_times": ["melt and quench of 2 cells with the learned potential PET-MAD, 64 runs (152 atoms): 2,771 to 5,399 s each on 4 vCPUs (AMD EPYC, Intel Xeon).", "r²SCAN relaxation, 128 runs (152 atoms): 72 to 537 s each on 16 vCPUs (AMD EPYC, Intel Xeon).", "HSE06 single point, 4 runs (152 atoms): 340 to 747 s each on 16 vCPUs (AMD EPYC, Intel Xeon)."]}